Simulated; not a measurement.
{"formula": "CoPd5Se", "space_group": "P4/mmm", "property": "magnetic moments under pressure", "method": {"name": "r²SCAN, from cells of slightly less and more volume with the shape and atoms relaxed, at 0 K", "program": "dft", "known_error": "In our tests of r²SCAN on three strongly magnetic metals, the net moment's fall with pressure was within 12% of the measured one in two of them, but three times too small in YFe₂, and in 29 crystals whose d ln m/d ln V was 1 or more, another meta-GGA found no magnetic order in half, and typically differed by a factor of two in the rest."}, "notes": ["The remaining notes are on the crystal's structure and ground state.", "r²SCAN can give a metal moments that are too large, or that the real one lacks, and can choose the wrong order."], "structure": {"cell": {"a": 3.947, "c": 7.022}, "sites": [["Co", "1a", 0, 0, 0], ["Pd", "1c", 0.5, 0.5, 0], ["Pd", "4i", 0, 0.5, 0.2687], ["Se", "1d", 0.5, 0.5, 0.5]], "relaxed_in": "r²SCAN", "starting_structure": "a calculated one from the Open Quantum Materials Database"}, "values": {"log_moment_slope_with_log_volume": 0.17, "hydrostatic_bulk_modulus_GPa": 151}, "ground_state": {"method": "r²SCAN", "program": "dft", "energy_above_hull_meV_per_atom": 15, "magnetic_order": "antiferromagnetic"}, "notes_on_the_results": {"notes": ["With 2% less and more volume (steps of 0.02 in ln V), and the shape and atoms relaxed, in the same magnetic order, the pressure changes by +3.18 and −2.87 GPa, which is a bulk modulus of 151 GPa. Each 1% of volume changes a by 0.31% and c by 0.38%.", "The integral of the spin density's size, which is 0.46 μB per atom, changes by −0.34% when squeezed and by +0.35% when stretched, so d ln m/d ln V is 0.17."]}, "run_times": {"this_property": ["r²SCAN relaxation in a fixed cell, 7 runs (14 atoms, 392 k-points, spin-polarised): from 20 s (1 step) to 62 s (3 steps) on 16 vCPUs (Intel Xeon), summing to 4.3 min."]}}